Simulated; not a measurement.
{"material": "amorphous Ti₈₅Bi₁₀W₅ oxide", "nominal_atomic_percent": {"Bi": 3.33, "O": 66.67, "Ti": 28.33, "W": 1.67}, "how_its_cells_were_made": "The learned potential PET-MAD-S 1.6 cooled 6 melts of about 100 atoms (starting temperature 2800 to 3400 K) at 61 to 75 K/ps, with its pressure corrected to DFT's, to 45% of their starting temperature, and then to 300 K in a few ps. VASP, in r²SCAN+rVV10 without spin, then relaxed each glass's atoms and volume at 0 K. Springs kept the hot anions from pairing. So fast a quench leaves more disorder than a real glass has, and the composition may really crystallise or unmix.", "cell": "Number 3 of 5. One cell's values scatter about the glass's.", "atoms_in_the_cell": {"Bi": 4, "O": 67, "Ti": 29, "W": 1}, "structure": {"method": "A learned potential's quench, last relaxed in r²SCAN+rVV10 by our DFT code.", "cubic_cell_side_angstrom": 10.626, "positions_angstrom": {"Bi": [[8.69, 4.08, 6.57], [6.4, 8.53, 3.52], [9.51, 8.16, 6.06], [9.48, 2.03, 3.33]], "O": [[9.11, 1.48, 8.95], [2.18, 5.31, 9.0], [3.39, 7.52, 9.9], [1.86, 8.98, 2.52], [3.0, 6.33, 1.27], [4.84, 4.43, 5.72], [0.85, 7.98, 0.66], [7.42, 3.54, 8.89], [3.72, 1.89, 10.0], [4.76, 8.32, 6.82], [0.05, 8.72, 4.26], [10.48, 4.7, 7.71], [9.2, 5.81, 5.41], [10.22, 9.88, 2.13], [3.04, 2.31, 5.03], [1.46, 3.03, 9.59], [5.52, 10.42, 4.23], [2.9, 9.24, 8.15], [3.15, 3.33, 1.19], [5.43, 6.73, 8.49], [9.06, 6.73, 3.03], [6.25, 6.2, 1.79], [5.37, 1.71, 5.8], [4.45, 8.01, 2.3], [0.51, 0.97, 4.26], [1.13, 5.17, 5.3], [2.93, 0.7, 3.08], [8.97, 1.34, 0.82], [1.27, 0.67, 8.83], [10.52, 6.44, 9.6], [7.09, 4.57, 3.76], [10.32, 10.16, 10.22], [2.42, 3.84, 6.8], [5.65, 8.34, 10.6], [1.13, 1.25, 1.02], [7.65, 6.0, 9.87], [7.71, 9.3, 5.16], [8.02, 1.52, 4.85], [0.54, 2.17, 6.6], [2.79, 10.28, 0.2], [8.74, 8.35, 8.35], [4.6, 3.69, 8.32], [5.0, 2.96, 3.33], [6.5, 1.48, 10.39], [4.85, 0.59, 1.43], [3.53, 5.43, 3.4], [3.23, 1.28, 7.41], [1.31, 3.66, 3.31], [6.79, 5.35, 7.15], [9.75, 3.39, 10.33], [1.12, 7.44, 6.89], [7.68, 9.96, 9.99], [7.14, 9.99, 1.82], [7.26, 0.17, 7.37], [1.1, 5.06, 0.67], [5.67, 6.64, 4.78], [10.06, 10.19, 7.04], [8.96, 8.05, 0.87], [4.81, 5.05, 10.38], [7.41, 3.74, 1.04], [3.05, 8.12, 4.65], [4.99, 10.24, 9.19], [2.0, 10.03, 5.81], [3.32, 6.37, 6.72], [0.99, 6.47, 3.01], [10.02, 3.48, 4.84], [9.47, 4.34, 2.54]], "Ti": [[3.18, 1.32, 1.23], [6.26, 5.12, 8.99], [0.13, 1.64, 10.11], [4.44, 1.43, 4.06], [0.32, 4.49, 9.54], [10.29, 5.29, 3.95], [10.42, 7.9, 2.51], [2.81, 8.27, 6.5], [2.89, 7.4, 3.06], [1.09, 9.85, 0.79], [8.63, 10.37, 8.38], [7.8, 5.21, 2.31], [3.44, 3.78, 9.76], [5.94, 10.27, 0.28], [1.81, 6.67, 10.43], [1.62, 5.6, 7.04], [6.89, 0.37, 5.55], [2.24, 4.61, 2.13], [1.02, 0.55, 7.01], [4.59, 8.41, 8.79], [4.06, 2.81, 6.66], [1.39, 3.23, 5.28], [5.24, 6.35, 6.52], [3.24, 0.39, 8.97], [4.84, 6.87, 0.78], [1.47, 10.13, 4.02], [8.75, 9.99, 0.92], [5.18, 4.75, 4.0], [8.92, 7.29, 9.81]], "W": [[7.88, 2.58, 10.38]]}}, "density": {"method": "The volume that VASP's r²SCAN+rVV10 gave after the learned potential's quench.", "known_error": "It was 4% from the measured density (root mean square) in 45 oxide glasses and dense films.", "g_per_cm3": 4.82}, "thermal_conductivity": {"method": "Calculated by the harmonic theory of Allen and Feldman, in r²SCAN+rVV10 without spin, by our plane-wave PAW DFT code. That relaxed the cell's atoms again at its volume, to 0.003 eV/Å, and found its force constants by perturbation theory, at 500 eV and Γ. They were interpolated to 4×4×4 wavevectors, with the long-ranged forces of the Born charges. A mode's diffusivity sums its couplings to the others by the heat flux, and we gave that sum's delta function a Gaussian's standard deviation of 1.2 meV, which is four spacings of the lower half of the modes. The modes have Bose–Einstein statistics, and the structure is frozen at every temperature. Anharmonicity, the long free paths of sound waves, any electrons' heat and a film's interfaces are left out.", "known_error": "It usually reads low, and it failed its check on films. For about 55 bulk oxide glasses at room temperature, it gave a median 0.8 of the measured value, and 0.65 to 1.1 for eight in ten. About a quarter of those were measured as diffusivities, which we multiplied by our own heat capacities. For 19 oxide and nitride films the median was 0.8 too, but that range was 0.5 to 1.6, and it predicted the changes between one laboratory's films no better than assuming none. In–Zn and In–Ga–Zn oxides read 0.45 to 0.75, and no oxide of Hf or Zr could be checked. Other temperatures are nearly unchecked, and the cold values can be much lower still, as Si₃N₄'s was at 100 K.", "at_300_k_w_per_m_k": 1.08, "along_x_y_and_z_at_300_k_w_per_m_k": [1.01, 1.12, 1.11], "by_temperature_w_per_m_k": {"100 K": 0.455, "150 K": 0.689, "200 K": 0.864, "250 K": 0.99, "300 K": 1.08, "400 K": 1.19, "500 K": 1.26, "600 K": 1.3}}, "dielectric_response": {"method": "Perturbation theory in r²SCAN+rVV10 by our DFT code, on a shifted 2×2×2 mesh, with the ions' part from the harmonic modes at Γ. One soft mode can dominate that part in a cell.", "known_error": "These weren't themselves checked against measurements. In 356 oxide cells both constants were a median 2% above those of a method in VASP, whose static constant erred by about 25% against measured oxides. That one was 1.6 to 1.8 times too high for five of nine films with much La or Zr, and only 0.4 to 0.6 of the four highest measured constants, those of Nb₂O₅, SrTa₂O₆, LaLuO₃ and a bismuth borate.", "electronic_dielectric_constant": 5.74, "static_dielectric_constant": 33.5, "mean_born_charges_e": {"Bi": 4.83, "O": -2.71, "Ti": 5.35, "W": 7.11}}, "notes_on_the_results": {"remarks": ["One melt gave no relaxation. The relaxation stalled."]}, "run_times": ["r²SCAN+rVV10 relaxation, perturbation theory with a field and Allen–Feldman sums in our DFT code (101 atoms): 617 s on 16 vCPUs (AMD EPYC)."]}